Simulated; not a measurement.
{"formula": "CoBO3", "space_group": "R-3c", "property": "point defect", "of": {"defect": "N on O's site"}, "method": {"name": "HSE06 supercell at one k-point, with the atoms held where r²SCAN left them after a search in PBEsol, and corrected for its size", "program": "VASP 6.6.1, with our DFT code for the band gap and the permittivities, and pydefect 0.10.1 for the correction"}, "notes": ["Charges from +1 to −1 were calculated, in a supercell of 110 atoms whose images lie 9.5 Å apart. There, at one mean-value k-point, away from Γ, VASP relaxed eight defect structures with PBEsol, and then, with r²SCAN, the best at each charge that the defect held. A relaxation stops, often at its first step in the second functional, once it is predicted to gain under 4 meV more in the first or 8 meV in the second, and that gain is counted. One that runs out of steps may have up to 50 meV left. The size correction (after Kumagai and Oba) uses a static permittivity of 8.8.", "Only the nearest neighbours are listed, so longer bonds may be left out. The host's Co may turn high-spin beside a defect, which wasn't sought, so lower states may have been missed.", "HSE06 may make the gap of a non-magnetic compound of Co far too wide, as it does pyrite's by over 1 eV, so levels may lie nearer one edge or both than is given.", "The remaining notes are on the crystal's structure and ground state.", "The gap in r²SCAN is typically 20 to 30% too narrow, by our tests."], "caution": "Some of these results are doubtful; see the notes after them.", "values": {"host_band_gap_eV": 3.27, "stable_charges": [0, -1], "transition_levels": [{"charges": "0/-1", "above_valence_band_eV": 2.73, "below_conduction_band_eV": 0.53}]}, "structure": {"cell": {"a": 4.448, "c": 13.652}, "sites": [["Co", "6b", 0, 0, 0], ["B", "6a", 0, 0, 0.25], ["O", "18e", 0.3086, 0, 0.25]], "relaxed_in": "r²SCAN", "starting_structure": "a calculated one from the Open Quantum Materials Database"}, "ground_state": {"method": "r²SCAN", "program": "our DFT code", "energy_above_hull_meV_per_atom": 42, "magnetic_order": "none"}, "notes_on_the_results": {"notes": ["VASP then ran HSE06 on three of the defect's structures and on the perfect cell, with the atoms held. Those are the states that were stable in r²SCAN or might become so, and the hybrid hasn't tested any other charge. The valence-band top is the perfect cell's highest level, moved by r²SCAN's step from its k-point to the true top, and the gap of 3.3 eV is HSE06's by our DFT code.", "As the Fermi level rises through the gap, the defect's charge goes from 0 to −1. (0/−1) lies 2.73 eV above the valence-band top and 0.53 eV below the conduction-band bottom. No positive state was found to be stable in the gap (though the crossing (+1/0) lies only 0.04 eV inside the valence band).", "Counting from the valence-band top, the study from r²SCAN's energies, in the same gap, has (+1/0) at 1.08 eV; (0/−1) at 2.76 eV.", "At a charge of −1, it has 1 B at 1.39 Å and 2 Co at 1.86 Å, where O had 1 B at 1.37 Å and 2 Co at 1.92 Å. At a charge of 0, with one unpaired electron and 74% of the atoms' spin on one N, it has 1 B at 1.46 Å and 2 Co at 1.85 Å, where O had 1 B at 1.37 Å and 2 Co at 1.92 Å.", "At a charge of +1, HSE06 leaves a force of 1.4 eV/Å, net of any in the perfect cell, on an atom of a localised state that misses being stable by 0.04 eV, so that state might gain up to some tenths of an eV by relaxing.", "Not every starting structure settled in the search for a distortion that traps a hole at a charge of −1, so a lower state at a charge of 0 may have been missed."], "on_the_method": {"known_error": "Only two deep acceptors' levels were checked, which were 0.06 and 0.13 eV deeper than measured."}}, "run_times": {"this_property": ["Our DFT code, r²SCAN single point (10 atoms, 100 k-points): 5 s on 4 vCPUs (Intel Xeon).", "Our DFT code, HSE06 single point with band energies (10 atoms, 200 k-points, bands at 2 k-points): 50 s on 16 vCPUs (Intel Xeon).", "Our DFT code, r²SCAN single point with band energies (10 atoms, 245 k-points, bands at 4 k-points): 5 s on 4 vCPUs (Intel Xeon).", "Our DFT code, r²SCAN DFPT Γ-point phonons, permittivity and Born charges with their ground state (10 atoms, 320 k-points, further k-points of its own for the field's response): 26 s on 16 vCPUs (Intel Xeon).", "pydefect, finite-size charge corrections, 10 runs: 2 to 3 s each on 4 vCPUs, summing to 27 s.", "Its runs, timed or not, include those on the perfect crystal, and the semilocal search for the defect's structures."]}}